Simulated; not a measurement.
{"formula": "CaIr2O6", "space_group": "P-31m", "property": "relaxed structure and formation energy", "method": {"name": "r²SCAN", "program": "Our DFT code, and our DFT code for spin–orbit coupling, in r²SCAN's locally collinear form", "known_error": "On oxides and halides in our tests, it missed measured formation enthalpies by 0.07 eV per atom and volumes by 1% on average. Its competing phases and elements may have used any of our builds. Put on one zero, their energies agreed within 0.13 meV per atom in nine of ten, but about one magnetic run in fifty ended in another state."}, "notes": ["A learned potential took the relaxation's first steps, and DFT finished it. No distortion of lower symmetry was looked for, except any that an order of spins or orbitals brings, so the crystal may be unstable against one.", "The values with spin–orbit coupling rest on a further run, with no atom moved and the spins started along c. All the others leave it out. In our tests on six compounds, our DFT code and VASP differed by 0.01 eV per atom on average in the coupling's effect on the formation energy.", "The hull is built from a list of measured and predicted phases of these elements, in the same method. Most of those were relaxed by a learned potential and then loosely by DFT, which in a few left the potential's cell as it was.", "In our tests the cohesive energies of 22 transition metals missed by 0.4 eV per atom on average, and a compound carries its elements' errors in proportion.", "The formation energy is relative to fcc Ca, fcc Ir and O₂ molecules.", "Its gap is called direct or indirect in the zone of the magnetic cell, which is twice as large as the crystal's primitive cell and folds its bands.", "Its two gaps alone don't show whether spin–orbit coupling has inverted the bands.", "With spin–orbit coupling a gap in r²SCAN is usually too narrow, unless the bands are inverted, so it needn't be nearer the real one than the gap without.", "The magnetic orders were compared without spin–orbit coupling, which is strong on Ir, and can change which is lowest.", "r²SCAN can choose the wrong magnetic order, or give one to a crystal that really has none."], "caution": "Some of these results are doubtful; see the notes after them.", "values": {"formation_energy_eV_per_atom": -1.4, "energy_above_hull_meV_per_atom": 15, "cohesive_energy_eV_per_atom": 5.11, "band_gap_eV": 0.47, "gap_is_direct": false, "least_direct_gap_eV": 0.55, "density_g_per_cm3": 7.46, "volume_Å3_per_atom": 12.87, "magnetic_order": "antiferromagnetic", "kind_of_order_is_decided_in_this_method": false, "net_moment_μB_per_formula_unit": 0.0, "formation_energy_with_spin_orbit_eV_per_atom": -1.428, "band_gap_with_spin_orbit_eV": 0.23, "dimensions_of_bonding": 3, "is_polar": false, "nearest_neighbours_Å": {"Ir–O": 1.96, "Ca–O": 2.37}, "neighbours": {"Ca": "6 O at 2.37 Å [CaO₆ octahedron]", "Ir": "6 O at 1.96 Å [IrO₆ octahedron, angles 80 to 94°]", "O": "2 Ir at 1.96 Å (100° apart) and 1 Ca at 2.37 Å"}, "shortest_distances_of_other_pairs_Å": {"Ir–Ir": 3.01, "Ca–Ir": 3.89}, "lowest_mixture_of_other_formulas": [{"formula": "Ca2Ir2O7", "space_group": "Fd-3m", "share_of_atoms": 0.611, "formation_energy_eV_per_atom": -1.795, "structure_is_from": "Alexandria"}, {"formula": "IrO2", "space_group": "P4_2/mnm", "share_of_atoms": 0.333, "formation_energy_eV_per_atom": -0.949, "structure_is_from": "the Materials Project"}, {"formula": "O2", "space_group": "C2/m", "share_of_atoms": 0.056, "formation_energy_eV_per_atom": -0.028, "structure_is_from": "the Materials Project"}], "energy_above_that_mixture_meV_per_atom": 15}, "structure": {"cell": {"a": 5.214, "c": 4.92}, "sites": [["Ca", "1a", 0, 0, 0], ["Ir", "2d", "1/3", "2/3", 0.5], ["O", "6k", 0.3651, 0, 0.2882]], "relaxed_in": "r²SCAN", "before_relaxation": {"source": "a calculated one, made by putting other elements into a structure from the Materials Project or the Crystallography Open Database and relaxing it with the learned potential PET-OMat", "space_group": "P-31m", "cell": {"a": 5.294, "c": 4.938}, "sites": [["Ca", "1a", 0, 0, 0], ["Ir", "2d", "1/3", "2/3", 0.5], ["O", "6k", 0.3701, 0, 0.287]]}}, "notes_on_the_results": {"notes": ["Through its 6 O, Ca shares corners with 12 Ir. Through its 6 O, Ir shares edges with 3 Ir, and corners with 6 Ca.", "Another structure of this formula, one built by analogy with a form of CaTa₂O₆, in space group Pnma, lies 11 meV per atom below the crystal. That structure has a formation energy of −1.411 eV per atom and 11.7 Å³ per atom, and is listed with 36 atoms in its primitive cell. On its own mesh of k-points, that structure's gap is 0.1 eV in r²SCAN (a full calculation may find another magnetic order, and a gap that differs by about 1 eV).", "The relaxed crystal is itself among the listed phases, one from OQMD.", "The magnetic order is undecided, since the states that were compared may fill their orbitals differently.", "In its magnetic order, a distortion strains the crystal by up to 1.4% and shifts atoms by up to 0.02 Å, which is averaged out in the structure that is given. Before that averaging, Ir has 6 O (2 at 1.93, 2 at 1.96 and 2 at 1.99 Å).", "Without a U, the gap in r²SCAN of a compound with moments on an open d shell can be several times too narrow.", "By the formula's charges, its Ir has four 5d electrons, and in an octahedron spin–orbit coupling usually leaves such an ion with no moment (J = 0). So the real crystal may well have no moments on Ir, and no order of them. In our tests K₂OsBr₆ and Ba₂YIrO₆ kept their moments even with the coupling, though both are really non-magnetic (Warzanowski et al., doi:10.1103/PhysRevB.108.125120, 2023; and Hammerath et al., arXiv:1707.06027, 2017).", "The two runs' gaps are 0.23 eV with the coupling and 0.49 eV without it. The gap with the coupling is given as it stands, so its difference from the ground state's own gap includes the change of PAW data. The spins' common axis was held where it started, and another may be lower in energy.", "With spin–orbit coupling, Ir's spin density can point many ways within each atom, and r²SCAN has no unique form for that. The run with it takes the locally collinear form, which follows the spin's direction at each point. The gap and Ir's spin can depend strongly on that choice, and on the code. The projected form, which is our DFT code's default and takes only the spin along one axis, tends to give narrower gaps, and the multicollinear form wider ones. None is known to be the most accurate. We haven't tested this form's energies or densities of states against another code."]}, "run_times": {"relaxation_and_ground_state": ["The learned potential PET-MAD, first guess at the structure, which DFT may not use (9 atoms): 20 s on 4 vCPUs (Intel Xeon).", "Our DFT code, r²SCAN single point, 14 runs: from 7 s (9 atoms, 7×7×7 k-mesh, light settings) to 1.7 min (18 atoms, 500 k-points, spin-polarised) on 4 vCPUs, summing to 4.7 min.", "Our DFT code, r²SCAN single point, 11 runs (spin-polarised): from 8 s (18 atoms, 162 k-points, light settings) to 23 s (18 atoms, 192 k-points, light settings) on 16 vCPUs, summing to 2.3 min.", "Our DFT code, r²SCAN relaxation (9 atoms, 392 k-points, spin-polarised, 6 steps): 12 s on 4 vCPUs (AMD EPYC 9R45).", "Our DFT code, r²SCAN relaxation, 4 runs (spin-polarised): from 10 s (18 atoms, 90 k-points, 7 steps) to 41 s (9 atoms, 360 k-points, 15 steps) on 16 vCPUs (AMD EPYC), summing to 83 s.", "Our DFT code, r²SCAN single point (9 atoms, 7×7×7 k-mesh, spin-polarised, light settings): 59 s on 4 vCPUs (Intel Xeon).", "Our DFT code, r²SCAN single point with band energies, 2 runs (18 atoms, 192 k-points, spin-polarised): 10 s (bands at 31 k-points) and 20 s (bands at 161 k-points) on 16 vCPUs (AMD EPYC).", "Our DFT code, r²SCAN single point with band energies (18 atoms, 72 k-points, bands at 13 k-points, spin-polarised): 23 s on 4 vCPUs (Intel Xeon).", "Our DFT code, r²SCAN+SOC single point with band energies (18 atoms, 72 k-points, bands at 13 k-points, with a search for the band edges over many further k-points): 5.4 min on 4 vCPUs (Intel Xeon).", "Together these used 1.9 vCPU-hours."]}}